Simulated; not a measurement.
{"formula": "HgCdS2", "space_group": "Pna2_1", "property": "vacancy", "of": {"defect": "S vacancy", "site": ["S", "4a", 0.0821, 0.6237, 0.6261], "charge": 0}, "method": {"name": "r²SCAN+rVV10 supercell, relaxed in a fixed cell", "program": "dft", "known_error": "In 25 pure metals the vacancy's energy was 0.3 eV from the measured one on average and up to 1.1 eV off, and five vacancies other than O's in compounds with a gap were 0.2 to 1.1 eV too low; no alloy or metallic compound was checked, and of magnetic compounds only two oxides, whose O vacancies were 0.3 and 0.9 eV too high."}, "notes": ["It is in a supercell of 64 atoms that repeats every 12.9 Å.", "In the compound the chemical potential of S is at most its element's, and wherever it is lower, the vacancy costs less by as much.", "Only the neutral defect was calculated, though in a crystal with a gap a charged one may cost less.", "An element's sites are numbered in the order in which the structure lists them.", "The values leave out spin–orbit coupling.", "The remaining notes are on the crystal's structure and ground state.", "Without spin–orbit coupling, a narrow gap in r²SCAN+rVV10 of a compound of Sb, Te, Hg or Tl can be too wide as well as too narrow."], "structure": {"cell": {"a": 7.2, "b": 8.304, "c": 6.777}, "sites": [["Hg", "4a", 0.0834, 0.1245, 0], ["Cd", "4a", 0.0838, 0.6245, 0.0002], ["S", "4a", 0.0821, 0.6237, 0.6261], ["S", "4a", 0.0844, 0.1269, 0.6224]], "relaxed_in": "r²SCAN+rVV10", "starting_structure": "a calculated one from the Alexandria database"}, "values": {"formation_energy_with_its_atom_put_in_its_element_eV": 1.89, "the_same_with_no_atom_moved_eV": 2.86, "element_as": "orthorhombic S₈ (space group Fddd)", "change_of_net_moment_muB": 0.0}, "ground_state": {"method": "r²SCAN+rVV10", "program": "dft", "energy_above_hull_meV_per_atom": 25, "magnetic_order": "none"}, "notes_on_the_results": {"notes": ["Of the sites that DFT relaxed, the cheapest is S1. In the unrelaxed cell, electrons or holes crowd the bands, for which our own rough estimate has taken 0.34 eV off. Without such corrections, relaxing gains 1.31 eV.", "Relaxing moves the nearest atoms: 2 Cd by between 0.21 Å inwards and 0.60 Å outwards; 2 Hg by 0.83 Å inwards. The distances that shorten by 0.4 Å or more, to under 3.6 Å, are 1 Hg–Hg from 4.16 to 2.77 Å, 2 Cd–Hg from 4.15 to 3.22 Å and 1 Cd–S from 4.24 to 3.44 Å.", "The crystal's gap in r²SCAN+rVV10 is 0.70 eV, and the vacancy leaves no level deep in it, and no free electrons or holes. Its filled levels lie in the valence band or near it, so any electrons that it frees lie that low, which doesn't rule out a deep donor.", "A learned potential (PET-OMat) gave DFT its first guesses. It also pushed the atoms around this vacancy to look for other minima, and the lowest that it reached in that way led DFT to a higher form. From the undistorted crystal, DFT reached the same energy. Also relaxed: S2 from its first guess, 0.01 eV higher (its largest move is Hg's 0.87 Å and its shortest new contact is Hg–Hg at 2.76 Å); S2 from a pushed guess, 0.04 eV higher (its largest move is Hg's 1.22 Å and its shortest new contact is Cd–Hg at 2.93 Å); S1 from a pushed guess, 0.04 eV higher (its largest move is Hg's 1.19 Å and its shortest new contact is Cd–Hg at 2.92 Å)."]}, "run_times": {"this_property": ["The learned potential PET-OMat, relaxations of a supercell with a vacancy (63 atoms, 2 defect positions): 56 s on 16 vCPUs (AMD EPYC).", "r²SCAN+rVV10 relaxation in a fixed cell, 7 runs (2×2×2 k-mesh): from 61 s (63 atoms, 5 steps) to 4.9 min (63 atoms, 13 steps) on 16 vCPUs (Intel Xeon), summing to 14 min.", "r²SCAN+rVV10 single point, 19 runs: from 13 s (16 atoms, 108 k-points) to 2.4 min (63 atoms, 3×3×3 k-mesh) on 16 vCPUs (Intel Xeon), summing to 27 min.", "r²SCAN+rVV10 single point (16 atoms, 32 k-points): 25 s on 4 vCPUs (Intel Xeon).", "Together these used 11 vCPU-hours.", "Its runs, timed or not, include those on the perfect crystal, but not any shared ones behind its element's energy."]}}